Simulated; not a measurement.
{"property": "adsorption energy", "adsorbate": "B2H6", "adsorbate_name": "diborane", "adsorbate_formula": "H6B2", "surface": "bare W(110)", "series": ["Adsorption of B2H6 on the close-packed faces of bare metals, changing the metal", "Adsorption of B2H6 on the metals, nitrides and oxides that meet in selective deposition, changing the surface"], "definition": "The energy of the slab with one adsorbate, less those of the relaxed clean slab and the free adsorbate, so that a negative one means binding. It has no zero-point, thermal or spin–orbit term.", "method": "Plane-wave PAW DFT, with a dipole correction and Gaussian smearing of 0.2 eV, extrapolated to none. r²SCAN+rVV10 relaxed the slabs at a cutoff of 570 eV with a Γ-centred 3×3 mesh. rev-vdW-DF2, vdW-DF2 and RPBE each relaxed the lowest structure and its references again, with no search of its own (so a looser form may be lower in it) and with the slab scaled to its own lattice, at 510 eV (570 for vdW-DF2). The free adsorbate is in a box, at Γ with 0.01 eV of smearing. The DFT code's cutoffs are the middle of a smooth edge, and its single points have its search for lower electronic states. The slab's runs have no spin.", "slab": "The slab was cut from the bulk crystal, with 4 atomic layers. The lowest 2 are held at the bulk's places. Its cell has 64 W, and one adsorbate on one side, which is 0.88 per nm².", "search": "The learned potential PET-MAD with D3 and another learned potential proposed poses from 240 starts and 48 further moves. DFT took a few steps in 14 trials, and went on to relax 3. The search was for the whole molecule, and didn't look for its reactions, whose products may lie much lower. Starts were put in contact, so a barrier may lie between the gas and a structure here.", "known_errors": "Against 16 measured energies of NH₃ and small organic molecules on Cu, Ag, Au and Pt, r²SCAN+rVV10 failed our check. It missed them by 0.22 eV on average (31% of their mean), always binding too strongly, and changes between like cases by 0.22 eV (42%). The other methods' errors in the energies were 11% in rev-vdW-DF2, 34% in vdW-DF2 and 55% in RPBE (4 cases). None of those adsorbates had B. Against the RPA on its own structures, on Cu, Ru, Mo and TiN, r²SCAN+rVV10 bound molecules more strongly by 0.42 eV on average (44%, in 38 cases), and atoms and radicals by 0.45 eV (12%, in 17). rev-vdW-DF2 did so by 21% and 13%. In 70 random cases, two searches that were at least as thorough as this one differed by over 0.05 eV in five (by up to 1.2 eV, or about 50%), and in a sixth only one of them found a minimum with the molecule whole. So a lower structure is missed in a few per cent or more. In 25 cases, 1.3 to 2 times the area moved the energy by 0.02 eV on average (1%), and 0.19 at most. On ten metallic faces two more held layers moved CO's and O's energies by 0.06 eV on average (2%), and by 0.13 at most.", "doubts": ["Some of these results are doubtful; see the notes after them."], "adsorption_energy_eV": {"r²SCAN+rVV10": -1.54, "rev-vdW-DF2": -1.29, "vdW-DF2": null, "RPBE": -0.76}, "why_null": {"vdW-DF2": "It didn't keep this form in that functional. It is split into BH3 (bonded to the surface's W) and BH3 (with no bond to the surface). Within the adsorbate 2 B–H bonds opened."}, "agreement": "The 3 functionals agree on the sign. They span 0.78 eV, or 51% of r²SCAN+rVV10's value.", "lower_product_from_another_start": {"about": "So in r²SCAN+rVV10 the whole adsorbate is at best metastable. The barrier to this wasn't calculated and may be high, and other products may lie lower.", "binding": "It is split into BH3 (bonded to the surface's W), BH2 (bonded to the surface's W) and H (bonded to the surface's W). Within the adsorbate 3 B–H bonds opened.", "energy_from_the_same_zero_eV": {"r²SCAN+rVV10": -4.1, "rev-vdW-DF2": -3.54, "vdW-DF2": -2.04, "RPBE": -2.78}}, "in_r²SCAN+rVV10": {"geometry": {"about": "A bond here is a distance within 0.4 Å of the sum of two covalent radii, or 0.3 Å with H.", "binding": "1 of its B is bonded to 2 W of the surface; 2 of its H are each bonded to 1 W of the surface.", "bonds_to_the_surface": {"adsorbate B (which had bonds to 4 H) to surface W": {"ang": [2.32, 2.32], "bond_index_ICOBI": [0.45, 0.45]}, "adsorbate H (which had bonds to 1 B) to surface W": {"ang": [1.79, 1.79], "bond_index_ICOBI": [0.28, 0.28]}}, "height_of_its_lowest_B_over_the_outermost_W_ang": 1.94, "its_most_changed_bonds_free_and_adsorbed_ang": {"B–H": [[1.188, 1.429], [1.188, 1.429], [1.313, 1.378], [1.313, 1.376]]}, "largest_move_in_the_slab_but_for_H_ang": {"W": 0.07}, "shortest_distance_to_its_periodic_images_ang": 8.15}, "parts_of_the_energy_eV": {"straining_the_slab": 0.12, "straining_the_adsorbate": 2.09, "joining_the_two_in_those_shapes": -3.75}, "rVV10's_term_within_the_whole_eV": -0.28, "bader_charges_e": {"net_on_the_adsorbate's_atoms": -0.57, "at_its_closest_bonds_before_and_after": {"adsorbate B (which had bonds to 4 H)": [1.89, 0.88], "adsorbate H (which had bonds to 1 B)": [-0.61, -0.4], "surface W": [-0.06, 0.24]}}, "dipole_of_the_free_adsorbate_debye": 0.0, "work_function_clean_and_covered_eV": [4.99, 4.98], "d_band_centre_of_the_clean_site_from_the_fermi_level_eV": {"W": 0.0}, "structure": {"about": "In Å, from the slab's nearest atom, with z along the outward normal.", "cell_ang": [[10.951, 0.0, 0.0], [-3.65, 10.325, 0.0], [0.0, 0.0, 28.0]], "adsorbate": ["B 0.48 -1.28 1.88", "H 1.16 -2.53 1.78", "H -0.40 -1.70 2.85", "H -0.22 -0.03 1.78", "B 0.49 -1.27 3.68", "H 0.05 -0.31 4.23", "H 1.37 -0.84 2.83", "H 0.94 -2.22 4.24"], "nearest_atoms_of_the_slab": ["W 0.00 0.00 0.00", "W 0.92 -2.56 0.00", "W 3.67 -2.57 -0.07", "W -2.75 0.01 -0.07", "W 1.84 -5.16 -0.06", "W -0.92 2.60 -0.06", "W 2.77 0.02 -0.09", "W -1.85 -2.58 -0.09", "W 1.82 2.59 -0.08", "W -0.90 -5.15 -0.08"]}}, "as_the_other_functionals_relaxed_it": {"rev-vdW-DF2": {"lattice_longer_by_percent": 0.3, "bond_from_its_B_to_W_ang": 2.33}, "RPBE": {"lattice_longer_by_percent": 1.1, "binding": "2 of its H are each bonded to 1 W of the surface; 1 of its B is bonded to 2 W of the surface.", "bond_from_its_H_to_W_ang": 1.81}}, "orbital_levels_from_the_vacuum_eV": {"about": "An empty level within 1.2 eV of the vacuum is left out.", "r²SCAN+rVV10": {"free_adsorbate": {"highest_filled": -8.14, "lowest_empty": -1.6}}}, "notes_on_the_results": {"doubts": ["It counts as whole, but has 2 B–H bonds stretched by over 18%, and so has gone part of the way to a reaction."]}, "runs_below": "They are those on the slab with its adsorbate, and any that ran out of memory. The references' had like inputs, and are left out with their warnings. The first steps were stopped after six on purpose, which the DFT code can call a failure.", "run_times": ["relaxations with a learned potential, and not DFT (72 atoms): 23 s on one shared H100.", "search for poses with the learned potential PET-MAD-S 1.6.0 and D3 (72 atoms): 525 s on 16 vCPUs (Intel Xeon).", "r²SCAN+rVV10 first steps from several poses in the DFT code, 4 runs (72 atoms): 932 to 2,714 s each on 8 vCPUs (AMD EPYC).", "r²SCAN+rVV10 relaxation, 3 runs (72 atoms): 258 to 1,621 s each on 8 vCPUs (AMD EPYC).", "run in the DFT code that needed more memory, 2 runs: 329 to 663 s each on 8 vCPUs (AMD EPYC).", "r²SCAN+rVV10 single point (72 atoms): 612 s on 16 vCPUs (AMD EPYC).", "r²SCAN+rVV10 single point (72 atoms): 550 s on 8 vCPUs (Intel Xeon).", "rev-vdW-DF2 relaxation, 2 runs (72 atoms): 333 to 509 s each on 8 vCPUs (AMD EPYC).", "rev-vdW-DF2 single point, 2 runs (72 atoms): 153 to 202 s each on 8 vCPUs (AMD EPYC, Intel Xeon).", "vdW-DF2 relaxation, 2 runs (72 atoms): 1,171 to 3,005 s each on 8 vCPUs (Intel Xeon).", "vdW-DF2 single point, 2 runs (72 atoms): 98 to 100 s each on 16 vCPUs (AMD EPYC).", "RPBE relaxation, 2 runs (72 atoms): 379 to 481 s each on 8 vCPUs (AMD EPYC).", "RPBE single point, 2 runs (72 atoms): 218 to 255 s each on 8 vCPUs (Intel Xeon)."]}